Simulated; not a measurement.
{"formula": "Ta4W3", "space_group": "R-3m", "property": "electric field gradients and quadrupole couplings", "method": {"name": "r²SCAN", "program": "dft", "known_error": "In our tests on 74 crystals, 83 quadrupole couplings of various elements lay typically 10% from the measured ones, and within 25% four times in five, though small ones can be far off."}, "notes": ["The gradients are for atoms at rest. Vzz is the tensor's principal value of largest size. A coupling is the size of eQVzz/h, for the isotope's tabulated quadrupole moment Q (Stone, IAEA, INDC(NDS)-0833, 2021). A site's number counts its element's sites in the structure's order.", "Spin–orbit coupling is left out, which can move the gradients at and beside Ta and W. In our tests it moved some heavy elements' by next to nothing, and Bi's in Bi₂Se₃ by over half.", "We haven't compared a gradient at W1 with measurement, so the known error doesn't cover it."], "caution": "Some of these results are doubtful; see the notes after them.", "values": {"sites": {"Ta1": {"Vzz_1e21_V_per_m2": -1.48, "asymmetry": 0.0, "Vzz_axis": "along c (along its bonds to Ta and W)", "isotope": "181Ta", "quadrupole_coupling_size_MHz": 113, "highest_NQR_line_MHz": 24.3}, "Ta2": {"Vzz_1e21_V_per_m2": 1.92, "asymmetry": 0.0, "Vzz_axis": "along c (towards a neighbouring Ta)", "isotope": "181Ta", "quadrupole_coupling_size_MHz": 147, "highest_NQR_line_MHz": 31.5}, "W1": {"Vzz_1e21_V_per_m2": -2.63, "asymmetry": 0.0}, "W2": {"Vzz_1e21_V_per_m2": null}}}, "structure": {"cell": {"a": 4.57, "c": 19.647}, "sites": [["Ta", "6c", 0, 0, 0.2859], ["Ta", "6c", 0, 0, 0.4298], ["W", "3a", 0, 0, 0], ["W", "6c", 0, 0, 0.1426]], "relaxed_in": "r²SCAN", "starting_structure": "a calculated one from the Alexandria database"}, "ground_state": {"method": "r²SCAN", "program": "dft", "energy_above_hull_meV_per_atom": 35, "magnetic_order": "none"}, "notes_on_the_results": {"notes": ["In 10²¹ V/m², Vzz comes out as +0.48 (asymmetry 0.00) at W2. That isn't given as a value, since it changes much with the k-points.", "At Ta1, a coarser mesh of k-points changes the gradient by 10%.", "By Löwdin's projections, Ta1's d orbitals hold 4.13 electrons, and dxy + dx²−y² − (dxz + dyz)/2 − dz² is +0.01, with z along the axis of Vzz; Ta2's d orbitals hold 4.17 electrons, and dxy + dx²−y² − (dxz + dyz)/2 − dz² is −0.05, with z along the axis of Vzz. These counts move charge from anions to cations, so they compare only between sites with like neighbours, and to about 0.03 electron. A positive imbalance makes Vzz more positive, but uneven p orbitals, which aren't counted, often outweigh it.", "At W1, a coarser mesh of k-points may change the gradient by up to a quarter, or by 0.04 × 10²¹ V/m² where it is small.", "The remaining notes are on the crystal's structure and ground state.", "Another structure of this formula, one from Alexandria in space group Cm, lies 20 meV per atom below the crystal."]}, "run_times": {"this_property": ["r²SCAN single point with electric field gradients (7 atoms, 4,000 k-points): 9 s on 16 vCPUs (AMD EPYC).", "r²SCAN single point with electric field gradients (7 atoms, 1,568 k-points): 33 s on 4 vCPUs (Intel Xeon).", "r²SCAN single point (7 atoms, 864 k-points): 9 s on 4 vCPUs (AMD EPYC).", "Together these used 5.2 vCPU-minutes."]}}